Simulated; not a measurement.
{"formula": "Y2Ti2O7", "space_group": "Fd-3m", "property": "cell", "units": {"volume": "Å³ per atom", "a": "Å"}, "notes": ["The measured volume is a single paper's, mostly at room temperature, and other papers' can differ from it by 1 or 2%.", "A calculated cell leaves out zero-point and thermal expansion, unless its method names them.", "The starting structure is a measured one from the Crystallography Open Database, with 22 atoms in the primitive cell.", "A method without structure_from relaxed the crystal itself. Its time sums all of its runs on this crystal, with any search of magnetic orders. A method with structure_from starts from that ground state, whose runs its time leaves out, and so does one with relaxed_again_from, which then relaxes the crystal by its own method. Runs on elements and free atoms, which many crystals share, are mostly left out too. Machines differ, so like runs' times can differ severalfold. K-points are counted before symmetry."], "calculated": {"the local density approximation": [{"method": "LDA", "program": "our DFT code", "values": {"volume": 11.22, "a": 9.959}, "vCPU_hours": 0.066, "longest_run": "Our DFT code, LDA relaxation (22 atoms, 4×4×4 k-mesh, 5 steps): 21 s on 4 vCPUs (AMD EPYC)"}], "GGAs": [{"method": "BLYP", "program": "our DFT code", "values": {"volume": 12.23, "a": 10.248}, "vCPU_hours": 0.067, "longest_run": "Our DFT code, BLYP relaxation (22 atoms, 4×4×4 k-mesh, 5 steps): 23 s on 4 vCPUs (AMD EPYC)"}, {"method": "PBE", "program": "VASP 6.6.1", "values": {"volume": 11.91, "a": 10.158}}, {"method": "PBE", "program": "our DFT code", "values": {"volume": 11.91, "a": 10.157}, "vCPU_hours": 0.093, "longest_run": "Our DFT code, PBE single point (22 atoms, 4×4×4 k-mesh, spin-polarised): 27 s on 4 vCPUs (Intel Xeon)"}, {"method": "PBEsol", "program": "our DFT code", "values": {"volume": 11.53, "a": 10.047}, "vCPU_hours": 0.063, "longest_run": "Our DFT code, PBEsol relaxation (22 atoms, 4×4×4 k-mesh, 5 steps): 21 s on 4 vCPUs (AMD EPYC)"}, {"method": "PBEsol", "program": "VASP 6.6.1", "values": {"volume": 11.53, "a": 10.048}}, {"method": "revPBE", "program": "our DFT code", "values": {"volume": 12.12, "a": 10.217}, "vCPU_hours": 0.064, "longest_run": "Our DFT code, revPBE relaxation (22 atoms, 4×4×4 k-mesh, 5 steps): 22 s on 4 vCPUs (AMD EPYC)"}, {"method": "RPBE", "program": "our DFT code", "values": {"volume": 12.2, "a": 10.239}, "vCPU_hours": 0.067, "longest_run": "Our DFT code, RPBE relaxation (22 atoms, 4×4×4 k-mesh, 5 steps): 23 s on 4 vCPUs (AMD EPYC)"}], "GGAs with dispersion forces": [{"method": "BEEF-vdW", "program": "VASP 6.6.1", "values": {"volume": 12.02, "a": 10.189}}, {"method": "optB86b-vdW", "program": "VASP 6.6.1", "values": {"volume": 11.71, "a": 10.1}}, {"method": "PBE+D3", "program": "our DFT code", "values": {"volume": 11.69, "a": 10.095}, "vCPU_hours": 0.11, "longest_run": "Our DFT code, PBE+D3 relaxation (22 atoms, 4×4×4 k-mesh, 4 steps): 37 s on 4 vCPUs (Intel Xeon)"}, {"method": "rev-vdW-DF2", "program": "VASP 6.6.1", "values": {"volume": 11.73, "a": 10.107}}, {"method": "revPBE+D3", "program": "our DFT code", "values": {"volume": 11.69, "a": 10.095}, "vCPU_hours": 0.07, "longest_run": "Our DFT code, revPBE+D3 relaxation (22 atoms, 4×4×4 k-mesh, 4 steps): 19 s on 4 vCPUs (AMD EPYC)"}, {"method": "rVV10", "program": "VASP 6.6.1", "values": {"volume": 12.04, "a": 10.193}}, {"method": "vdW-DF-cx", "program": "VASP 6.6.1", "values": {"volume": 11.61, "a": 10.07}}, {"method": "vdW-DF2", "program": "VASP 6.6.1", "values": {"volume": 12.43, "a": 10.303}}, {"method": "vdW-DF3-opt2", "program": "VASP 6.6.1", "values": {"volume": 11.68, "a": 10.093}}], "meta-GGAs": [{"method": "LAK", "program": "VASP 6.6.1", "values": {"volume": 11.97, "a": 10.174}}, {"method": "MS2", "program": "VASP 6.6.1", "values": {"volume": 11.67, "a": 10.089}}, {"method": "revTPSS", "program": "VASP 6.6.1", "values": {"volume": 11.77, "a": 10.117}}, {"method": "r²SCAN", "program": "our DFT code", "values": {"volume": 11.69, "a": 10.095}, "vCPU_hours": 0.13, "longest_run": "Our DFT code, r²SCAN relaxation (22 atoms, 4×4×4 k-mesh, 4 steps): 37 s on 4 vCPUs (Intel Xeon)"}, {"method": "r²SCAN", "program": "VASP 6.6.1", "values": {"volume": 11.69, "a": 10.095}}, {"method": "r²SCAN", "program": "ABINIT 10.8.3", "values": {"volume": 11.7, "a": 10.098}}, {"method": "r²SCAN+D3", "program": "our DFT code", "values": {"volume": 11.59, "a": 10.067}, "vCPU_hours": 0.11, "longest_run": "Our DFT code, r²SCAN+D3 relaxation (22 atoms, 4×4×4 k-mesh, 5 steps): 34 s on 4 vCPUs (AMD EPYC)"}, {"method": "r²SCAN+D4", "program": "our DFT code", "values": {"volume": 11.62, "a": 10.073}, "vCPU_hours": 0.1, "longest_run": "Our DFT code, r²SCAN+D4 relaxation (22 atoms, 4×4×4 k-mesh, 4 steps): 27 s on 4 vCPUs (AMD EPYC)"}, {"method": "r²SCAN+rVV10", "program": "our DFT code", "values": {"volume": 11.61, "a": 10.072}, "vCPU_hours": 0.26, "longest_run": "Our DFT code, r²SCAN+rVV10 relaxation (22 atoms, 4×4×4 k-mesh, 5 steps): 39 s on 16 vCPUs (AMD EPYC)"}, {"method": "SCAN", "program": "VASP 6.6.1", "values": {"volume": 11.65, "a": 10.084}}], "hybrid functionals": [{"method": "B3LYP", "program": "our DFT code", "values": {"volume": 11.88, "a": 10.149}, "vCPU_hours": 0.59, "longest_run": "Our DFT code, B3LYP relaxation (22 atoms, 16 k-points, 4 steps): 71 s on 16 vCPUs (Intel Xeon)"}, {"method": "HSE06", "program": "our DFT code", "values": {"volume": 11.59, "a": 10.065}, "vCPU_hours": 0.69, "longest_run": "Our DFT code, HSE06 relaxation (22 atoms, 16 k-points, 4 steps): 88 s on 16 vCPUs (Intel Xeon)"}, {"method": "HSE06", "program": "VASP 6.6.1", "values": {"volume": 11.59, "a": 10.067}}, {"method": "HSE06+D3", "program": "our DFT code", "values": {"volume": 11.34, "a": 9.993}, "vCPU_hours": 0.59, "longest_run": "Our DFT code, r²SCAN+rVV10 relaxation (22 atoms, 4×4×4 k-mesh, 5 steps): 39 s on 16 vCPUs (AMD EPYC)"}, {"method": "HSEsol", "program": "our DFT code", "values": {"volume": 11.34, "a": 9.993}, "vCPU_hours": 0.78, "longest_run": "Our DFT code, HSEsol relaxation (22 atoms, 16 k-points, 4 steps): 1.9 min on 16 vCPUs (Intel Xeon)"}, {"method": "PBE0", "program": "our DFT code", "values": {"volume": 11.59, "a": 10.065}, "vCPU_hours": 0.54, "longest_run": "Our DFT code, PBE0 single point with band energies (22 atoms, 3×3×3 k-mesh, bands at 3 k-points): 51 s on 16 vCPUs (Intel Xeon)"}, {"method": "r²SCAN0", "program": "our DFT code", "values": {"volume": 11.49, "a": 10.037}, "vCPU_hours": 0.62, "longest_run": "Our DFT code, r²SCAN0 relaxation (22 atoms, 16 k-points, 4 steps): 75 s on 16 vCPUs (AMD EPYC)"}, {"method": "r²SCANh", "program": "our DFT code", "values": {"volume": 11.61, "a": 10.07}, "vCPU_hours": 0.61, "longest_run": "Our DFT code, r²SCANh relaxation (22 atoms, 16 k-points, 4 steps): 64 s on 16 vCPUs (Intel Xeon)"}]}, "without_a_value": [{"methods": ["AM05 in VASP"], "why": "Our set-up doesn't run it."}, {"methods": ["optB88-vdW in VASP"], "why": "Our set-up doesn't run it."}, {"methods": ["r²SCAN-L in VASP"], "why": "Our set-up doesn't run it."}, {"methods": ["OFR2 in VASP"], "why": "Our set-up doesn't run it."}]}